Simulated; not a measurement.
{"property": "hyperfine couplings of a paramagnetic defect, as ESR and ENDOR would see them", "host": "rutile GeO₂", "formula": "GeO2", "defect": "N on a site of O next to N on a site of O", "symbol": "N_O–N_O", "charge": 0, "spin_S": "1", "method": "Every coupling is calculated by DFT, and not measured, in the plane-wave PAW program VASP 6.6.1 (a patched build), with the tensors as in Szász, Hornos, Marsman and Gali (Phys. Rev. B 88, 075202). Each is under its method's name: the screened hybrid HSE06; DD-PBE0, an unscreened hybrid with a share of 1/ε∞ = 0.249 of exact exchange (with ε∞ from r²SCAN in our DFT code); the meta-GGA r²SCAN; or the GGA PBEsol. With less exact exchange a trapped carrier tends to spread further. The cell has 144 sites, on r²SCAN's lattice from our DFT code, with the Γ point alone, a cutoff of 400 eV and the PAW files Ge_d_GW, N and O. The starting structure and the spin came from an earlier search over sites, shapes and spins, in r²SCAN and HSE06 in our DFT code. HSE06 relaxed it at that spin, aiming at forces under 0.05 eV/Å. Each method was then made self-consistent at that one structure and spin, from HSE06's orbitals. The contact term includes VASP's perturbative term for the core's polarisation at N and O, which VASP finds with a GGA's potential in every method. It leaves out the frozen core's polarisation at Ge. No zero-field splitting is given, since this method can't give one for spins on heavier atoms or on separate anions. The calculation is scalar-relativistic, with no spin–orbit coupling, and so has no g shift and no orbital term. It has no vibrations either. Nuclear spins, moments and abundances are from EasySpin's table, after Stone (IAEA INDC(NDS)-0658 and 0650).", "lab_check": "For nuclei other than transition-metal guests' own, the method passed its check against 73 measured couplings of 45 centres: HSE06's median error in a coupling's size was 7%, with 65 within 30%. DD-PBE0's was 7%, r²SCAN's 10% and PBEsol's 19%. HSE06's median error in 16 measured quadrupole couplings' sizes was 8%, and 58 of 71 centres had the point group of their source's model. Signs weren't checked, and many of the measured values were read from abstracts or from others' tables. Another 8 measured centres have no finished calculation.", "known_error": "In tests in HSE06 on a few centres, the largest coupling of the atom with the most spin changed by up to 7% in a cell twice as large (5 centres, in SiC, AlN, Si₃N₄ and HfO₂), by up to 3% with a higher cutoff and finer grids (9 centres), and by under 1% when relaxed further (10). In the first two of those tests, weaker couplings changed by up to 11% and 6%. All of those were at the Γ point. For five more centres in smaller cells of InGaZnO₄, In₂O₃ and ZnO, three of them at a mean-value point, the higher cutoff and finer grids changed none by over 4%. In narrower gaps the spin reaches further, and the errors are larger: for Se⁺ in Si, in PBEsol, 512 sites on a mesh changed the nearest Si's coupling by about 20%, and a weaker one by over a factor of two. Each PAW file was tested on a few small radicals or free ions, against all-electron X2C in PySCF in the same functional, with the coupling's operator by our own code. Each isotope below has VASP's error in a for the worst test with s-like spin, and for the worst with pure p or d spin, whose a comes from polarisation alone, where there was such a test. Those errors are percentages of the all-electron HSE06 value, and a positive one lies on the side away from zero. With p or d spin, much of r²SCAN's and PBEsol's difference from HSE06 in a is this error in the core's treatment, so b and the atoms' spins compare the functionals more fairly. The field gradients weren't tested in that way. Quadrupole couplings of B, Zn, Ga, Ge and In may be somewhat off. Searching 61 defects again, with three times the random moves, found a lower state at 7 of their 183 stable charges (4%).", "definitions": "Couplings are for H = S·A·I, with the state's whole spin S, and include the sign of the isotope's magnetic moment. The isotropic part a is the contact term. The axial part b is half of the dipolar principal value of largest size, so an axial tensor has a + 2b along its axis and a − b across it. At g = 2, 28.0 MHz splits a line by 1 mT. Vzz is the electric field gradient's principal value of largest size, and η is |Vxx − Vyy|/|Vzz|. In the methods other than HSE06, b and Vzz are from the principal values whose axes lie nearest to HSE06's. An atom's spin is the net spin, in electrons, of all the space that is nearer to it than to any other atom, so a vacancy's is shared among its neighbours. The parts by angular momentum are those within its PAW sphere, which misses much of a diffuse orbital and can take in some of a neighbour's. Places are in Å from the defect's middle. They and the axes are in the Cartesian frame of the primitive cell below. A small v is a vacancy.", "structure_in_HSE06": {"in_words": "One N lies on a 3-fold site of O, with 3 Ge at 1.91 to 1.94 Å and 1 O at 2.47 Å. One N lies on a 3-fold site of O, with 3 Ge at 1.91 to 1.94 Å and 1 O at 2.47 Å. Those two atoms are 3.19 Å apart.", "atoms_as_element_x_y_z_spin": ["N -0.87 1.34 0.00 0.90", "N 0.87 -1.34 0.00 0.90", "Ge 0.02 2.22 1.45 -0.01", "Ge 0.02 2.22 -1.45 -0.01", "Ge -0.02 -2.22 -1.45 -0.01", "Ge -0.02 -2.22 1.45 -0.01", "Ge -2.24 -0.02 0.00 -0.01", "Ge 2.24 0.02 0.00 -0.01", "O -0.88 -3.08 0.00 0.00", "O 0.88 3.08 0.00 0.00"]}, "spin_on_all_atoms_by_element": {"HSE06": {"Ge": -0.04, "N": 1.8, "O": 0.24}, "DD-PBE0": {"Ge": -0.04, "N": 1.8, "O": 0.24}, "r²SCAN": {"Ge": -0.05, "N": 1.75, "O": 0.3}, "PBEsol": {"Ge": -0.04, "N": 1.57, "O": 0.46}}, "isotopes": {"¹⁴N": {"I": "1", "γ/2π_MHz/T": 3.078, "Q_barn": 0.02044, "natural_abundance_percent": 99.632, "tests_on_radicals": {"with s-like spin": {"all_electron_a_in_HSE06_MHz": 127, "VASP's_error_percent": {"HSE06": 2, "r²SCAN": 13, "PBEsol": 5}}, "with pure p spin": {"all_electron_a_in_HSE06_MHz": 26.2, "VASP's_error_percent": {"HSE06": 6, "r²SCAN": 67, "PBEsol": 22}}, "VASP's_error_in_b_in_HSE06_percent": 3}}, "⁷³Ge": {"I": "9/2", "γ/2π_MHz/T": -1.49, "Q_barn": -0.19, "natural_abundance_percent": 7.73, "tests_on_radicals": {"with s-like spin": {"all_electron_a_in_HSE06_MHz": -209, "VASP's_error_percent": {"HSE06": -3, "r²SCAN": -4, "PBEsol": 0}}, "with pure p spin": {"all_electron_a_in_HSE06_MHz": -60.2, "VASP's_error_percent": {"HSE06": -12, "r²SCAN": -18, "PBEsol": 1}}, "VASP's_error_in_b_in_HSE06_percent": -1}}, "¹⁷O": {"I": "5/2", "γ/2π_MHz/T": -5.774, "Q_barn": -0.0256, "natural_abundance_percent": 0.038, "tests_on_radicals": {"with s-like spin": {"all_electron_a_in_HSE06_MHz": -275, "VASP's_error_percent": {"HSE06": 3, "r²SCAN": 15, "PBEsol": 6}}, "with pure p spin": {"all_electron_a_in_HSE06_MHz": -58.8, "VASP's_error_percent": {"HSE06": 5, "r²SCAN": 69, "PBEsol": 19}}, "VASP's_error_in_b_in_HSE06_percent": 2}}}, "about_the_shells": "No symmetry was imposed on the runs. The approximate point group has those of the crystal's operations that keep the nearby atoms within 0.07 Å (0.2 Å in a flexible network, if its bonds match), and the main spins and their couplings within 15%, in HSE06 or on a mesh if one was run. Spins and tensors are averaged over it, since the supercell and its k-point often have less symmetry than the defect. Where they split like nuclei by more than that, the group found is too low. A shell is the nuclei of one element that lie about as far from the defect's middle and whose principal values match within about 5% of the largest, by symmetry or by chance. Its values are their mean, and its place, neighbours and axis are those of one of them. Only the defect's own atoms, those with the most spin and the most strongly coupled are given, and none that lies nearly as close to the defect's image in the next cell. The values are for one frozen structure, whose spin can be gathered on fewer atoms than ESR finds. A real centre that hops or tunnels between like distortions shows their average, and one on another of the host's sites may differ.", "approximate_point_group": "C2h", "shells": [{"nucleus": "¹⁴N", "count": 2, "role": "the defect's own and the one with the most spin in HSE06", "place_Å": "-0.87 1.34 0.00", "neighbours": "3 Ge at 1.91 to 1.94 Å", "spin_on_each_atom": {"HSE06": 0.898, "DD-PBE0": 0.898, "r²SCAN": 0.875, "PBEsol": 0.786}, "spin_in_its_sphere_in_HSE06": {"s": 0.023, "p": 0.586}, "isotropic_a_MHz": {"HSE06": 16.9, "DD-PBE0": 16.7, "r²SCAN": 30.1, "PBEsol": 11.8}, "core's_part_of_a_in_HSE06_MHz": -21.6, "axial_b_MHz": {"HSE06": 21.2, "DD-PBE0": 21.2, "r²SCAN": 21.0, "PBEsol": 18.6}, "principal_values_in_HSE06_MHz": [59.3, -4.45, -4.2], "axis_of_b_in_HSE06": "-0.70 0.71 0.00", "quadrupole_coupling_eQVzz/h_MHz": {"HSE06": 3.89, "DD-PBE0": 3.9, "r²SCAN": 3.67, "PBEsol": 2.9}, "η_in_HSE06": 0.08}, {"nucleus": "⁷³Ge", "count": 4, "place_Å": "-0.02 -2.22 1.45", "from_the_nearest_atom_with_the_most_spin_Å": 1.91, "neighbours": "5 O at 1.86 to 1.92 Å and 1 N at 1.91 Å", "spin_on_each_atom": {"HSE06": -0.006, "DD-PBE0": -0.006, "r²SCAN": -0.008, "PBEsol": -0.005}, "spin_in_its_sphere_in_HSE06": {"s": -0.006, "p": -0.009, "d": 0.002}, "isotropic_a_MHz": {"HSE06": 9.69, "DD-PBE0": 9.63, "r²SCAN": 9.44, "PBEsol": 9.13}, "axial_b_MHz": {"HSE06": 0.24, "DD-PBE0": 0.24, "r²SCAN": 0.27, "PBEsol": 0.18}, "principal_values_in_HSE06_MHz": [10.2, 9.47, 9.43], "axis_of_b_in_HSE06": "-0.58 -0.51 0.63", "quadrupole_coupling_eQVzz/h_MHz": {"HSE06": 33.0, "DD-PBE0": 33.0, "r²SCAN": 32.2, "PBEsol": 32.2}, "η_in_HSE06": 0.48}, {"nucleus": "¹⁷O", "count": 4, "place_Å": "-1.36 -0.87 1.44", "from_the_nearest_atom_with_the_most_spin_Å": 2.68, "neighbours": "3 Ge at 1.88 to 1.91 Å", "spin_on_each_atom": {"HSE06": 0.03, "DD-PBE0": 0.03, "r²SCAN": 0.035, "PBEsol": 0.047}, "spin_in_its_sphere_in_HSE06": {"s": 0.001, "p": 0.025}, "isotropic_a_MHz": {"HSE06": -4.27, "DD-PBE0": -4.24, "r²SCAN": -4.58, "PBEsol": -2.57}, "core's_part_of_a_in_HSE06_MHz": 2.11, "axial_b_MHz": {"HSE06": -2.38, "DD-PBE0": -2.38, "r²SCAN": -2.85, "PBEsol": -3.41}, "principal_values_in_HSE06_MHz": [-9.02, -2.59, -1.19], "axis_of_b_in_HSE06": "0.78 0.37 -0.51", "quadrupole_coupling_eQVzz/h_MHz": {"HSE06": 7.6, "DD-PBE0": 7.59, "r²SCAN": 7.32, "PBEsol": 7.06}, "η_in_HSE06": 0.1}, {"nucleus": "⁷³Ge", "count": 2, "place_Å": "2.24 0.02 0.00", "from_the_nearest_atom_with_the_most_spin_Å": 1.94, "neighbours": "5 O at 1.88 to 1.89 Å and 1 N at 1.94 Å", "spin_on_each_atom": {"HSE06": -0.007, "DD-PBE0": -0.007, "r²SCAN": -0.009, "PBEsol": -0.006}, "spin_in_its_sphere_in_HSE06": {"s": -0.005, "p": -0.009}, "isotropic_a_MHz": {"HSE06": 7.5, "DD-PBE0": 7.44, "r²SCAN": 7.23, "PBEsol": 7.1}, "axial_b_MHz": {"HSE06": 0.22, "DD-PBE0": 0.22, "r²SCAN": 0.25, "PBEsol": 0.17}, "principal_values_in_HSE06_MHz": [7.94, 7.32, 7.22], "axis_of_b_in_HSE06": "0.66 0.75 0.00", "quadrupole_coupling_eQVzz/h_MHz": {"HSE06": -15.0, "DD-PBE0": -15.0, "r²SCAN": -14.7, "PBEsol": -15.0}, "η_in_HSE06": 0.31}, {"nucleus": "¹⁷O", "count": 4, "place_Å": "1.35 -3.56 1.43", "from_the_nearest_atom_with_the_most_spin_Å": 2.69, "neighbours": "3 Ge at 1.88 to 1.92 Å", "spin_on_each_atom": {"HSE06": 0.018, "DD-PBE0": 0.018, "r²SCAN": 0.02, "PBEsol": 0.026}, "spin_in_its_sphere_in_HSE06": {"s": 0.001, "p": 0.014}, "isotropic_a_MHz": {"HSE06": -3.3, "DD-PBE0": -3.28, "r²SCAN": -3.53, "PBEsol": -2.38}, "core's_part_of_a_in_HSE06_MHz": 1.19, "axial_b_MHz": {"HSE06": -1.73, "DD-PBE0": -1.73, "r²SCAN": -1.98, "PBEsol": -2.32}, "principal_values_in_HSE06_MHz": [-6.76, -1.62, -1.53], "axis_of_b_in_HSE06": "0.03 0.90 -0.43", "quadrupole_coupling_eQVzz/h_MHz": {"HSE06": 7.85, "DD-PBE0": 7.84, "r²SCAN": 7.63, "PBEsol": 7.47}, "η_in_HSE06": 0.06}, {"nucleus": "¹⁷O", "count": 2, "place_Å": "-0.88 -3.08 0.00", "from_the_nearest_atom_with_the_most_spin_Å": 2.47, "neighbours": "3 Ge at 1.88 to 1.90 Å", "spin_on_each_atom": {"HSE06": 0.001, "DD-PBE0": 0.001, "r²SCAN": 0.003, "PBEsol": 0.009}, "spin_in_its_sphere_in_HSE06": {"s": -0.001, "p": 0.001}, "isotropic_a_MHz": {"HSE06": 2.77, "DD-PBE0": 2.77, "r²SCAN": 2.93, "PBEsol": 2.4}, "core's_part_of_a_in_HSE06_MHz": 0.16, "axial_b_MHz": {"HSE06": -0.65, "DD-PBE0": -0.65, "r²SCAN": -0.84, "PBEsol": -1.21}, "principal_values_in_HSE06_MHz": [3.77, 3.07, 1.47], "axis_of_b_in_HSE06": "-0.68 0.73 0.00", "quadrupole_coupling_eQVzz/h_MHz": {"HSE06": 7.62, "DD-PBE0": 7.6, "r²SCAN": 7.38, "PBEsol": 7.21}, "η_in_HSE06": 0.07}, {"nucleus": "¹⁷O", "count": 4, "place_Å": "3.08 -0.85 1.45", "from_the_nearest_atom_with_the_most_spin_Å": 2.69, "neighbours": "3 Ge at 1.88 to 1.90 Å", "spin_on_each_atom": {"HSE06": 0.011, "DD-PBE0": 0.011, "r²SCAN": 0.013, "PBEsol": 0.02}, "spin_in_its_sphere_in_HSE06": {"p": 0.009}, "isotropic_a_MHz": {"HSE06": -0.84, "DD-PBE0": -0.83, "r²SCAN": -1.0, "PBEsol": -0.63}, "core's_part_of_a_in_HSE06_MHz": 0.8, "axial_b_MHz": {"HSE06": -1.17, "DD-PBE0": -1.16, "r²SCAN": -1.39, "PBEsol": -1.8}, "principal_values_in_HSE06_MHz": [-3.18, 0.52, 0.12], "axis_of_b_in_HSE06": "0.74 0.43 0.52", "quadrupole_coupling_eQVzz/h_MHz": {"HSE06": 7.83, "DD-PBE0": 7.82, "r²SCAN": 7.61, "PBEsol": 7.45}, "η_in_HSE06": 0.1}, {"nucleus": "¹⁷O", "count": 4, "place_Å": "-0.85 1.35 2.89", "from_the_nearest_atom_with_the_most_spin_Å": 2.89, "neighbours": "3 Ge at 1.86 to 1.91 Å", "spin_on_each_atom": {"HSE06": -0.004, "DD-PBE0": -0.004, "r²SCAN": -0.004, "PBEsol": -0.002}, "spin_in_its_sphere_in_HSE06": {"p": -0.003}, "isotropic_a_MHz": {"HSE06": 1.39, "DD-PBE0": 1.38, "r²SCAN": 1.56, "PBEsol": 1.22}, "core's_part_of_a_in_HSE06_MHz": -0.21, "axial_b_MHz": {"HSE06": 0.15, "DD-PBE0": 0.15, "r²SCAN": 0.16, "PBEsol": 0.18}, "principal_values_in_HSE06_MHz": [1.69, 1.37, 1.11], "quadrupole_coupling_eQVzz/h_MHz": {"HSE06": 7.85, "DD-PBE0": 7.83, "r²SCAN": 7.66, "PBEsol": 7.59}, "η_in_HSE06": 0.18}], "agreement_between_methods": {"about": "Each is against HSE06. The overlap is 1 − Σ|s − s′|/Σ(|s| + |s′|) over all atoms, and is 1 where their spins are the same. The counts and the mean are over the shells above that have a principal value of 5 MHz or more in HSE06, and the mean is of the changes' sizes, in the principal value whose axis lies nearest to that of HSE06's largest. DD-PBE0 has nearly HSE06's share of exact exchange in this host, so their agreement is little test.", "DD-PBE0": {"overlap_of_the_atoms'_spins": 1.0, "shells_with_the_same_sign_of_a": "5 of 5", "same_strongest_shell": true, "mean_change_in_the_largest_principal_value_percent": 0}, "r²SCAN": {"overlap_of_the_atoms'_spins": 0.97, "shells_with_the_same_sign_of_a": "5 of 5", "same_strongest_shell": true, "mean_change_in_the_largest_principal_value_percent": 10}, "PBEsol": {"overlap_of_the_atoms'_spins": 0.89, "shells_with_the_same_sign_of_a": "5 of 5", "same_strongest_shell": true, "mean_change_in_the_largest_principal_value_percent": 8}}, "host_crystal": {"space_group": "P4_2/mnm", "primitive_cell_Å": ["0.0000 0.0000 2.8701", "4.4116 0.0000 0.0000", "0.0000 4.4116 0.0000"], "supercell_matrix": [[3, 0, 2], [-3, 2, 0], [-3, 0, 2]], "nearest_image_Å": 12.3}, "run_times": ["a rough start in PBEsol or PBEsol+U, an HSE06 relaxation, and the couplings in HSE06 and then in the three other methods, in VASP (144 atoms): 5,039 s on 16 vCPUs (AMD EPYC)."]}